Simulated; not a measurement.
{"formula": "AcCdBiO", "space_group": "P4/nmm", "property": "electric field gradients and quadrupole couplings", "method": {"name": "r²SCAN+rVV10", "program": "dft", "known_error": "In our tests on 74 crystals, 83 quadrupole couplings of various elements lay typically 10% from the measured ones, and within 25% four times in five, though small ones can be far off."}, "notes": ["The gradients are for atoms at rest. Vzz is the tensor's principal value of largest size. A coupling is the size of eQVzz/h, for the isotope's tabulated quadrupole moment Q (Stone, IAEA, INDC(NDS)-0833, 2021, and for Bi arXiv:2503.19488). The gradients are calculated with harder PAW data than usual, which can change the gradients at elements other than Bi by about a tenth.", "Spin–orbit coupling is left out, which can move the gradients at and beside Bi. In our tests it moved some heavy elements' by next to nothing, and Bi's in Bi₂Se₃ by over half.", "The remaining notes are on the crystal's structure and ground state.", "The ground state's two gaps alone don't show whether spin–orbit coupling has inverted the bands.", "Without spin–orbit coupling, the gap in r²SCAN+rVV10 of a compound of Pb, Bi or Po can be far wider than the real one, as it is in PbTe and Bi₂Te₃.", "With spin–orbit coupling a gap in r²SCAN+rVV10 is usually too narrow, unless the bands are inverted, so it needn't be nearer the real one than the gap without."], "structure": {"origin_choice": 2, "cell": {"a": 4.466, "c": 10}, "sites": [["Ac", "2c", 0.25, 0.25, 0.3836], ["Cd", "2a", 0.75, 0.25, 0], ["Bi", "2c", 0.25, 0.25, 0.804], ["O", "2b", 0.75, 0.25, 0.5]], "relaxed_in": "r²SCAN+rVV10", "starting_structure": "a calculated one from the Alexandria database"}, "values": {"sites": {"Ac": {"Vzz_1e21_V_per_m2": 30.5, "asymmetry": 0.0}, "Cd": {"Vzz_1e21_V_per_m2": -2.52, "asymmetry": 0.0}, "Bi": {"Vzz_1e21_V_per_m2": 25.2, "asymmetry": 0.0, "Vzz_axis": "along c", "isotope": "209Bi", "quadrupole_coupling_size_MHz": 258, "highest_NQR_line_MHz": 42.9}, "O": {"Vzz_1e21_V_per_m2": -0.23, "asymmetry": 0.0, "isotope": "17O", "quadrupole_coupling_size_MHz": 0.144, "highest_NQR_line_MHz": 0.043}}}, "ground_state": {"method": "r²SCAN+rVV10", "program": "dft", "energy_above_hull_meV_per_atom": 0, "magnetic_order": "none"}, "notes_on_the_results": {"notes": ["By Löwdin's projections, Bi's p orbital along the axis of Vzz holds 1.37 electrons, and the two across it 1.42 each on average. These counts move charge from anions to cations, so they compare only between sites with like neighbours, and to about 0.03 electron. In our tests an imbalance of under 0.2 electron followed the gradient poorly."]}, "run_times": {"this_property": ["r²SCAN+rVV10 single point with electric field gradients (8 atoms, 196 k-points, 800 eV cutoff): 33 s on 4 vCPUs (Intel Xeon).", "r²SCAN+rVV10 single point (8 atoms, 196 k-points): 23 s on 4 vCPUs (Intel Xeon).", "Together these used 3.7 vCPU-minutes."]}}